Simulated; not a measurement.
{"series": "The resistivity of foreign atoms on the Al site 18e of Al5Mo", "what_changes": "the foreign element", "about": "These values are gathered from the members' own records, and the series may have further members that aren't given here. A pair of members is compared in the methods that have both. The methods disagree on it if two put it in opposite orders, each by more than any stated margin, and it's otherwise too close to tell if one is within that margin. Signs are counted likewise. A percentage is null where the mean size is within the margin. Agreement between methods doesn't show that they're right.", "quantities": [{"quantity": "the added resistivity in the dilute limit, in µΩ·cm per at.%, as a mean over directions", "methods_and_checks": ["The cold residual resistivity of a lone relaxed defect, by plane-wave PAW DFT, with no spin–orbit coupling. This method passed its lab check on elemental metals. The main method differed from the measured residual resistivities of 67 solutes and vacancies, in 12 elemental metals, by 30% on average, where our limit for passing is 35%. The 6 vacancies were off by a factor of 1.6 on average (5 too high), and the 12 solutes in cobalt by a factor of 1.6 on average (11 too low). The worst was a magnetic solute, too low by a factor of 4.9 in r²SCAN, but within a quarter in three other functionals. The main method differed from 6 less certain values, among them Ru's only two, by a factor of 2.3 on average. We found no measurement for Rh, Ir or a compound."], "members": [{"member": "C in a hole 2.0 Å from a vacancy on the Al site 18e", "r²SCAN": 43.0, "PBEsol": 42.7, "RPBE": 42.9, "LAK": 42.7}, {"member": "N beside a vacancy on the Al site 18e", "note": "In r²SCAN it lies 0.4 eV above two separate defects, N between the sites and a vacancy on the Al site 18e, so it's probably only metastable against parting into those.", "r²SCAN": 30.6, "PBEsol": 31.2, "RPBE": 31.6, "LAK": 29.7}, {"member": "O bound to a vacancy on the Al site 18e", "r²SCAN": 31.2, "PBEsol": 31.7, "RPBE": 32.4, "LAK": 30.9}, {"member": "Cl bound to a vacancy on the Al site 18e", "r²SCAN": 24.4, "PBEsol": 23.5, "RPBE": 23.5, "LAK": 23.9}], "agreement": {"margin": 0.1, "all methods": {"on_each_member's_sign": {"agree": 4, "disagree": 0}, "on_each_pair's_order": {"agree": 6, "disagree": 0}}, "PBEsol against r²SCAN": {"on_each_member's_sign": {"agree": 4, "disagree": 0}, "on_each_pair's_order": {"agree": 6, "disagree": 0}, "mean_difference": -0.025, "mean_absolute_difference_as_percent_of_the_mean_size": 1.8, "mean_absolute_difference_in_changes_between_members_as_percent_of_their_mean_size": 9.4}, "RPBE against r²SCAN": {"on_each_member's_sign": {"agree": 4, "disagree": 0}, "on_each_pair's_order": {"agree": 6, "disagree": 0}, "mean_difference": 0.3, "mean_absolute_difference_as_percent_of_the_mean_size": 2.5, "mean_absolute_difference_in_changes_between_members_as_percent_of_their_mean_size": 13.1}, "LAK against r²SCAN": {"on_each_member's_sign": {"agree": 4, "disagree": 0}, "on_each_pair's_order": {"agree": 6, "disagree": 0}, "mean_difference": -0.5, "mean_absolute_difference_as_percent_of_the_mean_size": 1.5, "mean_absolute_difference_in_changes_between_members_as_percent_of_their_mean_size": 3.5}}}]}